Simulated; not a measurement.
{"property": "binding of a point defect to a dislocation", "host": "GaP", "host_structure": "zinc-blende", "dislocation": "90° Shockley partial", "burgers_vector": "1/6⟨112⟩, 2.23 Å long", "line": "⟨110⟩", "glide_plane": "{111}", "core": "Ga core", "form": "glide set, with the double-period reconstruction", "defect": "interstitial Be", "series": ["Interstitials at the 90° Shockley partial (Ga core; double period) in GaP, by defect", "Interstitial Be at the dislocations of GaP, by dislocation"], "definition": "The defect's energy in the perfect crystal less that at its best place found at the core, each over the same cell without it, so that a positive value means attraction. The defect is defined by the atoms added and removed, and may take any shape. The main value has the Fermi level at the middle of each method's own gap, and on each side the charge that HSE06 makes stable there, among those found. The cores' own bands keep their filling.", "cell": "A periodic cell of 576 atoms, 15.4 Å long along the line, has two straight dislocations of opposite sign, joined by a ribbon of intrinsic stacking fault. Each lies 19 Å from the nearest other, and the cell was strained to cancel its mean stress, except along the line. The two cores are chemically unlike, and can carry opposite charges, which shifts each one's electrostatic potential. One dislocation takes the defect.", "method": "Plane-wave PAW DFT in our DFT code, at 0 K, with no vibrations or spin–orbit coupling. Every run has a cutoff of 330 eV (the middle of its fade, and below the program's default for many elements) and Gaussian smearing of 0.01 eV. r²SCAN relaxed the structures, at its own lattice. The values in HSE06 and a dielectric-dependent r²SCAN hybrid (10.7% exact exchange, which is 1/ε∞ in r²SCAN) are single points on those. Each supercell's energy follows our DFT code's search for lower electronic states, magnetic ones included. The reference is a perfect supercell of 576 atoms with the same length along the line. Forces are under 0.02 eV/Å, at the k-point (¼, ¼, ¼). Charged cells have Kumagai and Oba's correction, with r²SCAN's static permittivity (a mean of 11.4), and the two cells are aligned by the potential at the atoms farthest from the cores. A charge counts only where our own test finds its carriers bound to the defect, and not spread through the cell or along a core. A carrier that only a hybrid's own relaxation would trap is missed.", "search": "At the core the learned potential PET-MAD made 96 relaxations, from unlike hollows and other places and from random leaps. At each charge of the main search another learned potential relaxed 76 starts. In 160 more in all, the interstitial had changed places with a near atom. DFT relaxed 27 structures: the lowest of those, and at other charges its own lowest and some with a bond opened. The perfect crystal was searched likewise, with 10 in DFT.", "known_errors": "This kind of calculation missed its small check against measurements. In Si, r²SCAN binds neutral O 44% and neutral B 90% more strongly than measured, and neutral Au 53% more weakly, though measurements average over sites. A weaker check of sites, mostly against images of nitride alloys, passed with 9 of 10: in eight cases in GaN, AlN and diamond (four from one experiment) r²SCAN puts the solute on the observed side of the core, as its size alone would, and in GaN it picks the dislocation that gathers more Al, but not the one that gathers more Mg. Binding energies in other hosts, and the charge levels, are unchecked. In 15 repeats, a cell with 1.8 times the atoms changed r²SCAN's binding by 0.025 eV (3%) on average, and by up to 0.08 eV (20%) for a charged dopant in GaAs. In 5, a longer line changed it by 0.016 eV (1%) on average. In 29 random cases, two searches from different seeds, one twice as wide and neither with exchanges of atoms, gave main values within 0.05 eV in 25. For a vacancy and an interstitial in SiC they differed by 0.6 and 0.7 eV (19 and 66%). In 6 cases the energy at some charge differed by over 0.1 eV, so the other charges and the levels are less sure. On 67 bindings in 14 semiconductors, r²SCAN in VASP differed by 0.024 eV (2%) on average, and at most by 0.18 eV (43%), for Cu in InP. That leaves out five in which VASP ended in another spin state, and those in which it gave no value. In 58 tests of r²SCAN, PBEsol and RPBE on small cells, these settings gave forces within 0.5% of those at 600 eV with the default cores.", "doubts": ["A charged defect's binding here includes the electrostatic potential of a charged line, which depends on the distance to the other core, and in a real crystal on its screening.", "Some of these results are doubtful; see the notes after them."], "charge": {"at_the_core": 2, "in_the_perfect_crystal": 2}, "binding_energy_eV": {"r²SCAN": 1.5, "HSE06": 1.52, "dielectric-dependent r²SCAN hybrid": 1.54}, "agreement": "All find attraction. They span 0.04 eV, or 3% of their mean size.", "by_charge": {"+3": {"r²SCAN at the core": "2 P + 3 Ga at 2.09–2.50 Å, 1.0 μB, but not stable while the clean core is neutral, so the core itself may hold these carriers", "r²SCAN in the perfect crystal": "not calculated"}, "+2": {"r²SCAN at the core": "2 P + 3 Ga at 2.09–2.51 Å, 0.0 μB", "r²SCAN in the perfect crystal": "4 P + 6 Ga at 2.30–2.84 Å, 0.0 μB", "binding_eV": {"r²SCAN": 1.5, "HSE06": 1.52}}, "+1": {"r²SCAN at the core": "3 P at 2.09–2.13 Å, 1.0 μB", "r²SCAN in the perfect crystal": "4 P + 6 Ga at 2.30–2.83 Å, 1.0 μB", "binding_eV": {"r²SCAN": 1.71, "HSE06": 1.74}}, "0": {"r²SCAN at the core": "3 P at 2.05–2.12 Å, 0.0 μB", "r²SCAN in the perfect crystal": "4 P + 1 Ga at 2.11–2.37 Å, 0.0 μB", "binding_eV": {"r²SCAN": 1.86, "HSE06": 1.84}}, "−2": {"r²SCAN at the core": "changes the other dislocation's bonds, probably by passing carriers to it", "r²SCAN in the perfect crystal": "leaves electrons in a band"}}, "charge_levels": {"about": "Transitions between the charges that count, in eV above the perfect crystal's valence edge, so with no shallow, hydrogen-like ones. HSE06 has only the charges that r²SCAN makes stable, or nearly so, in or near its gap, at the core or in the crystal. The core's are given only within the window in which the clean core stays neutral, as judged by the clean array's bands and by opening a bond to trap two carriers.", "r²SCAN": {"crystal's_gap": 1.85, "in_the_perfect_crystal": {"+2/0": 1.04}, "window": [0.45, 1.27], "at_the_core": {"+2/0": 0.86}, "binding_eV_with_the_Fermi_level_at_the_window's_ends": [1.5, 1.86]}, "HSE06": {"crystal's_gap": 2.23, "in_the_perfect_crystal": {"+2/0": 1.33}, "window": [0.75, 1.72], "at_the_core": {"+2/0": 1.17}, "binding_eV_with_the_Fermi_level_at_the_window's_ends": [1.52, 1.84]}}, "by_place": {"about": "r²SCAN's binding at each unlike place that it relaxed, with the charge +2 there and in the perfect crystal.", "columns": ["x from the core's middle (Å)", "y", "the clean site's volume (% over the crystal's)", "nearest atoms", "binding (eV)"], "rows": [[0.6, 1.1, 1.1, "2 P + 3 Ga at 2.09–2.51 Å", 1.5], [-0.8, 1.1, 0.7, "2 P + 3 Ga at 2.08–2.52 Å", 1.49], [-0.1, 0.8, 2.0, "3 P at 2.10–2.13 Å", 1.44], [-0.1, 0.8, 1.6, "3 P at 2.10–2.14 Å", 1.4], [0.8, 2.1, -0.9, "4 P + 3 Ga at 2.24–2.73 Å", 1.05], [4.5, -2.4, 1.0, "3 P + 1 Ga at 2.08–2.34 Å", 0.25], [-0.1, -6.7, 3.8, "3 P + 3 Ga at 2.18–2.68 Å", 0.1], [4.2, -2.3, 1.7, "3 P + 1 Ga at 2.12–2.17 Å", -0.17]]}, "structures_in_r²SCAN": {"about": "Of the main states. Atoms are given in Å from the guest, with z along the line, and at the core y normal to {111}. The crystal's nearest neighbours are 2.36 Å apart. An interstitial's clean site is the six nearest atoms of the clean cell. A Löwdin charge depends on its basis, and suits only a comparison of the two places.", "clean_core": {"period_ang": 7.71, "in_7.71_ang_of_line": {"rings_of_3_4_5_or_7_atoms": {"5": 4, "7": 8}, "atoms_without_their_four_usual_neighbours": {"Ga bonded to 1 Ga and 3 P": 4}}, "shortest_and_longest_bonds_ang": {"Ga–P": [2.31, 2.51], "Ga–Ga": [2.46, 2.46]}, "least_and_greatest_bond_angle_deg": [93, 137]}, "at_the_core": {"ang_from_the_core's_middle": 1.3, "side": "the extra half-plane's (compressed)", "clean_site's_Voronoi_volume_percent_over_the_crystal's": 1.1, "electron's_potential_energy_at_the_clean_site_over_the_far_atoms'_eV": 0.65, "nearest_atoms": "2 P + 3 Ga at 2.09–2.51 Å", "host_atoms_that_moved_over_0.3_bonds": 0, "Lowdin_charge_e": 1.45, "moment_added_to_the_cell_muB": 0.0, "charge_correction_eV": 0.27, "atoms": ["Be 0.00 0.00 0.00", "P -1.48 -1.40 0.45", "P -0.61 1.75 -1.14", "Ga -0.23 -0.40 2.31", "Ga 2.18 -0.33 0.89", "Ga -1.42 -0.49 -2.01", "Ga -1.75 2.66 0.75", "Ga 1.58 2.66 -1.19", "P -0.68 1.88 2.67", "P 2.63 1.96 0.78", "P 3.20 -1.32 -1.04", "P 0.13 -1.38 -3.46", "Ga -3.71 -0.54 0.81", "Ga -0.80 -3.73 0.70", "Ga 2.33 -0.58 -3.08", "Ga 1.52 2.70 2.70"]}, "in_the_perfect_crystal": {"nearest_atoms": "4 P + 6 Ga at 2.30–2.84 Å", "host_atoms_that_moved_over_0.3_bonds": 0, "Lowdin_charge_e": 1.51, "moment_added_to_the_cell_muB": 0.0, "charge_correction_eV": 0.27, "atoms": ["Be 0.00 0.00 0.00", "P 2.17 0.77 0.00", "P -0.01 -2.30 0.00", "P -1.09 0.77 -1.88", "P -1.09 0.77 1.88", "Ga 2.30 -1.63 0.00", "Ga 1.15 1.64 2.00", "Ga 1.15 1.64 -2.00", "Ga -1.16 -1.63 2.00", "Ga -1.16 -1.63 -2.00", "Ga -2.32 1.64 0.00"]}}, "notes_on_the_results": {"doubts": ["With the guest taken out again, the dislocation relaxed up to 0.07 eV below the clean cell in r²SCAN. In every method such a fall is taken off the binding of each state whose core has changed in that way, which the main one's hasn't. A state that is only about halfway there is unsure by the whole fall, and a level includes any difference between its two charges' falls."]}, "run_times": ["r²SCAN relaxation of the host alone in the dipole's cell, with a search for lower electronic states, in our DFT code (576 atoms): 44 s on one H200.", "a search of a defect's sites and shapes, with the learned potential PET-MAD, 2 runs (576 atoms): 325 to 723 s each on 16 vCPUs (AMD EPYC, AMD EPYC 9755).", "r²SCAN relaxation of the defect in the dipole's cell, with a search for lower electronic states, in our DFT code, 27 runs (577 atoms): 46 to 154 s each on one H100.", "relaxations with a learned potential, and not DFT, 14 runs (577 atoms): 8 to 22 s each on one shared H100.", "r²SCAN relaxation of the host after the guest has left, in the dipole's cell, with a search for lower electronic states, in our DFT code, 6 runs (576 atoms): 48 to 77 s each on one H100.", "HSE06 single point of the defect in the dipole's cell, with a search for lower electronic states, in our DFT code, 4 runs (577 atoms): 89 to 101 s each on one H100.", "HSE06 single point of the host alone in the dipole's cell, with a search for lower electronic states, in our DFT code (576 atoms): 79 s on one H200.", "r²SCAN relaxation of carriers that the clean core traps, in the dipole's cell, with a search for lower electronic states, in our DFT code, 2 runs (576 atoms): 54 to 75 s each on one H200.", "HSE06 single point of carriers that the clean core traps, in the dipole's cell, with a search for lower electronic states, in our DFT code (576 atoms): 81 s on one H200.", "dielectric-dependent r²SCAN hybrid single point of the defect in the dipole's cell, with a search for lower electronic states, in our DFT code (577 atoms): 118 s on one H100.", "dielectric-dependent r²SCAN hybrid single point of the host alone in the dipole's cell, with a search for lower electronic states, in our DFT code (576 atoms): 105 s on one H200.", "r²SCAN relaxation of the host alone in the perfect supercell, with a search for lower electronic states, in our DFT code (576 atoms): 35 s on one H200.", "r²SCAN relaxation of the defect in the perfect supercell, with a search for lower electronic states, in our DFT code, 10 runs (577 atoms): 41 to 105 s each on one H100.", "HSE06 single point of the defect in the perfect supercell, with a search for lower electronic states, in our DFT code, 3 runs (577 atoms): 87 to 101 s each on one H100.", "HSE06 single point of the host alone in the perfect supercell, with a search for lower electronic states, in our DFT code (576 atoms): 79 s on one H200.", "dielectric-dependent r²SCAN hybrid single point of the defect in the perfect supercell, with a search for lower electronic states, in our DFT code (577 atoms): 122 s on one H100.", "dielectric-dependent r²SCAN hybrid single point of the host alone in the perfect supercell, with a search for lower electronic states, in our DFT code (576 atoms): 112 s on one H200."]}